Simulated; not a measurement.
{"formula": "Nb6WPt", "space_group": "I4/mmm", "property": "relaxed structure and formation energy", "method": {"name": "r²SCAN", "program": "dft", "known_error": "On alloys and other crystals with few anions or none in our tests, it missed measured formation enthalpies by 0.05 eV per atom and volumes by 1.5% on average. Its competing phases and elements may have used any of our builds. Put on one zero, their energies agreed within 0.13 meV per atom in nine of ten, but about one magnetic run in fifty ended in another state."}, "notes": ["A learned potential took the relaxation's first steps, and DFT finished it. No distortion of lower symmetry was looked for, except any that an order of spins or orbitals brings, so the crystal may be unstable against one.", "The values with spin–orbit coupling rest on a further run, with no atom moved. All the others leave it out.", "The hull is built from a list of measured and predicted phases of these elements, in the same method. Most of those were relaxed by a learned potential and then loosely by DFT, which in a few left the potential's cell as it was.", "In our tests the cohesive energies of 22 transition metals missed by 0.4 eV per atom on average, and a compound carries its elements' errors in proportion.", "The states at the Fermi level are averaged over about 0.1 eV.", "A label such as Nb1 counts that element's sites, in the structure's order.", "The formation energy is relative to bcc Nb, bcc W and fcc Pt.", "Our list of phases has no other structure of this formula, so none was compared."], "structure": {"cell": {"a": 4.61, "c": 13.058}, "sites": [["Nb", "4e", 0, 0, 0.247], ["Nb", "8g", 0, 0.5, 0.124], ["W", "2a", 0, 0, 0], ["Pt", "2b", 0, 0, 0.5]], "relaxed_in": "r²SCAN", "before_relaxation": {"source": "a calculated one from the Alexandria database", "space_group": "I4/mmm", "cell": {"a": 4.638, "c": 13.089}, "sites": [["Nb", "4e", 0, 0, 0.2474], ["Nb", "8g", 0, 0.5, 0.1237], ["W", "2a", 0, 0, 0], ["Pt", "2b", 0, 0, 0.5]]}}, "values": {"formation_energy_eV_per_atom": -0.171, "energy_above_hull_meV_per_atom": 92, "cohesive_energy_eV_per_atom": 6.7, "band_gap_eV": 0.0, "states_at_fermi_level_per_eV_per_atom": 0.73, "unenhanced_sommerfeld_coefficient_mJ_per_K2_per_mol_of_atoms": 1.71, "density_g_per_cm3": 11.21, "volume_Å3_per_atom": 17.35, "magnetic_order": "none", "formation_energy_with_spin_orbit_eV_per_atom": -0.167, "band_gap_with_spin_orbit_eV": 0.0, "states_at_fermi_level_with_spin_orbit_per_eV_per_atom": 0.74, "dimensions_of_bonding": 3, "is_polar": false, "nearest_neighbours_Å": {"Nb–Nb": 2.81, "Nb–Pt": 2.82, "Nb–W": 2.82}, "neighbours": {"Nb1": "12 Nb (4 at 2.81, 4 at 2.86 and 4 at 3.26 Å), 1 W at 3.23 Å and 1 Pt at 3.30 Å", "Nb2": "10 Nb (4 at 2.81 to 2.86 and 6 at 3.24 to 3.29 Å), 2 W at 2.82 Å and 2 Pt at 2.82 Å", "W": "10 Nb (8 at 2.82 and 2 at 3.23 Å) and 4 Pt at 3.26 Å", "Pt": "10 Nb (8 at 2.82 and 2 at 3.30 Å) and 4 W at 3.26 Å"}, "lowest_mixture_of_other_formulas": [{"formula": "Nb13Pt3", "space_group": "Fm-3", "share_of_atoms": 0.5, "formation_energy_eV_per_atom": -0.37, "structure_is_from": "our own calculations"}, {"formula": "Nb7Pt", "space_group": "F4_132", "share_of_atoms": 0.25, "formation_energy_eV_per_atom": -0.252, "structure_is_from": "our own calculations"}, {"formula": "NbW", "space_group": "Fd-3m", "share_of_atoms": 0.25, "formation_energy_eV_per_atom": -0.058, "structure_is_from": "OQMD"}], "energy_above_that_mixture_meV_per_atom": 92}, "notes_on_the_results": {"notes": ["No lower state came from starting with parallel or opposed spins."]}, "run_times": {"relaxation_and_ground_state": ["The learned potential PET-MAD, first guess at the structure, which DFT may not use (8 atoms): 13 s on 4 vCPUs (AMD EPYC).", "r²SCAN single point, 11 runs (8 atoms): from 6 s (243 k-points, light settings) to 18 s (243 k-points, spin-polarised, light settings) on 4 vCPUs, summing to 2.2 min.", "r²SCAN relaxation (8 atoms, 256 k-points, 6 steps): 17 s on 4 vCPUs (AMD EPYC).", "r²SCAN relaxation (8 atoms, 800 k-points, 5 steps): 13 s on 16 vCPUs (AMD EPYC).", "r²SCAN single point with band energies (8 atoms, 288 k-points, bands at 153 k-points): 16 s on 4 vCPUs (AMD EPYC).", "r²SCAN single point with density of states (8 atoms, 147 k-points, 1,176-point k-mesh for the density of states): 13 s on 4 vCPUs (Intel Xeon).", "r²SCAN+SOC single point with density of states (8 atoms, 147 k-points, 1,176-point k-mesh for the density of states): 17 s on 16 vCPUs (AMD EPYC).", "Together these used 21 vCPU-minutes."]}}